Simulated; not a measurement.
{"formula": "Ni3Pt", "space_group": "I4/mmm", "property": "optical response and colour of a metal", "method": {"name": "r²SCAN", "program": "dft", "known_error": "In our tests on 21 metals, its reflectance near 633 nm missed the measured one by 4 percentage points in the median, but by 19 to 28 in copper, TiN and AuAl₂, and in an earlier test by 38 in VN."}, "notes": ["The spectrum is that of independent particles, without local fields or spin–orbit coupling. The free electrons' damping isn't calculated, but taken as 0.1 eV. The transitions between bands are smeared by 0.1 eV, and their lifetimes, which would smooth peaks and dips, are left out.", "A reflectance is a flat surface's at normal incidence, and the colour is that of its mirror reflection in daylight. They and ε are means over polarisations. The film is free-standing and has that mean ε, and the sunlight is AM1.5G. The sphere is far smaller than the wavelength, and a value for a range is a mean over photon energy.", "These are the figures of the magnetic order that is given, and can change much with that order. The plasma energy and colour can be far off if the moments are false.", "The lowest plasmon is taken as the first energy at which ε₁ rises through zero with an ε₂ under 2, or under 5 if that zero is sharp.", "The remaining notes are on the crystal's structure and ground state.", "r²SCAN can give a metal moments that are too large, or that the real one lacks, and can choose the wrong order."], "values": {"unscreened_plasma_energy_of_free_electrons_eV": 5.97, "least_unscreened_plasma_energy_over_polarisations_eV": 5.74, "polarisation_of_plasmon_and_onset": "none, as they are those of the mean ε", "lowest_plasmon_eV": null, "interband_onset_eV": null, "reflectance_percent": {"450 nm": 69, "550 nm": 69, "633 nm": 70, "650 nm": 70}, "permittivity_at_633_nm": {"ε1": -15, "ε2": 24}, "interband_ε2": {"0.5 eV": 108, "0.75 eV": 46, "1 eV": 39, "1.25 eV": 38, "1.5 eV": 33, "2 eV": 24, "3 eV": 11, "5 eV": 5.3}, "plasmonic_quality_−ε1/ε2_at_633_nm": 0.6, "colour_CIELAB": {"L*": 87, "a*": -1, "b*": 0, "C*": 1}, "sunlight_absorbed_by_an_opaque_piece_percent": 27, "daylight_through_a_10_nm_film_percent": 17, "width_of_hyperbolic_range_eV": 0.0, "absorption_of_a_small_sphere_in_water_um2_per_um3": {"400 to 700 nm": 13, "700 to 1350 nm": 3.2}, "mean_interband_ε2_from_800_to_2500_nm": 46}, "structure": {"cell": {"a": 3.627, "c": 14.441}, "sites": [["Ni", "4c", 0, 0.5, 0], ["Ni", "4d", 0, 0.5, 0.25], ["Ni", "4e", 0, 0, 0.1249], ["Pt", "4e", 0, 0, 0.3748]], "relaxed_in": "r²SCAN", "starting_structure": "a calculated one from the Alexandria database"}, "ground_state": {"method": "r²SCAN", "program": "dft", "energy_above_hull_meV_per_atom": 0, "magnetic_order": "ferromagnetic"}, "notes_on_the_results": {"notes": ["The free electrons' plasma energy is 5.97 eV (6.1 across c and 5.7 along c). The mean ε₁ first rises through zero at 8.05 eV, but with an ε₂ of 2.9 that is too damped to count as a plasmon. With such a loss a zero counts only if its width is under a fifth of its energy, and this one's width is 4.02 eV. The mean ε has no plasmon up to 24 eV.", "The mean ε₂ of the transitions between bands is already over 1 at 0.3 eV, the lowest energy that is looked at, so no onset is given.", "The absorption of a small sphere of it in water has no strong, clear peak between 0.5 and 5 eV, but rises to 100 μm² per μm³ by 5 eV. The sphere's plasmon needs ε₁ near −3.5 and a small ε₂."]}, "run_times": {"this_property": ["r²SCAN single point with independent-particle optics (8 atoms, 1,125 k-points, 72 empty bands, spin-polarised): 24 min on 4 vCPUs (AMD EPYC)."]}}